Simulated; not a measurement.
{"formula": "Ba4GeBi", "space_group": "C2/c", "property": "relaxed structure and formation energy", "method": {"name": "r²SCAN", "program": "dft", "known_error": "On alloys and other crystals with few anions or none in our tests, it missed measured formation enthalpies by 0.05 eV per atom and volumes by 1.5% on average. Its competing phases and elements may have used any of our builds. Put on one zero, their energies agreed within 0.13 meV per atom in nine of ten, but about one magnetic run in fifty ended in another state."}, "notes": ["A learned potential took the relaxation's first steps, and DFT finished it. No distortion of lower symmetry was looked for, except any that an order of spins or orbitals brings, so the crystal may be unstable against one.", "The values with spin–orbit coupling rest on a further run, with no atom moved and the spins started along c. All the others leave it out.", "The hull is built from a list of measured and predicted phases of these elements, in the same method. Most of those were relaxed by a learned potential and then loosely by DFT, which in a few left the potential's cell as it was.", "Without spin–orbit coupling, which lowers free atoms of Tl, Pb, Bi and Po, the cohesive energy is too high.", "The states at the Fermi level are averaged over about 0.1 eV.", "A label such as Ba1 counts that element's sites, in the structure's order.", "The formation energy is relative to bcc Ba, diamond Ge and rhombohedral Bi.", "Our list of phases has no other structure of this formula, so none was compared."], "caution": "Some of these results are doubtful; see the notes after them.", "values": {"formation_energy_eV_per_atom": -0.765, "energy_above_hull_meV_per_atom": 70, "cohesive_energy_eV_per_atom": 3.15, "band_gap_eV": 0.0, "states_at_fermi_level_per_eV_per_atom": 0.45, "unenhanced_sommerfeld_coefficient_mJ_per_K2_per_mol_of_atoms": 1.06, "density_g_per_cm3": 5.05, "volume_Å3_per_atom": 45.55, "magnetic_order": "ferromagnetic", "kind_of_order_is_decided_in_this_method": true, "net_moment_μB_per_formula_unit": 0.89, "formation_energy_with_spin_orbit_eV_per_atom": -0.758, "band_gap_with_spin_orbit_eV": 0.0, "states_at_fermi_level_with_spin_orbit_per_eV_per_atom": 0.46, "dimensions_of_bonding": 3, "is_polar": false, "nearest_neighbours_Å": {"Ba–Ge": 3.39, "Ba–Bi": 3.65}, "neighbours": {"Ba1": "2 Ge at 3.42 and 3.44 Å, 2 Bi at 3.65 and 3.70 Å and 3 Ba (1 at 3.85, 1 at 3.99 and 1 at 4.31 Å)", "Ba2": "2 Ge at 3.39 and 3.41 Å, 2 Bi at 3.67 and 3.75 Å and 6 Ba at 3.85 to 4.39 Å", "Ge": "8 Ba at 3.39 to 3.44 Å [square antiprism]", "Bi": "8 Ba at 3.65 to 3.75 Å"}, "shortest_distances_of_other_pairs_Å": {"Ge–Ge": 3.99}, "lowest_mixture_of_other_formulas": [{"formula": "Ba5GeBi2", "space_group": "Pnma", "share_of_atoms": 0.667, "formation_energy_eV_per_atom": -1.013, "structure_is_by_analogy": true}, {"formula": "Ba2Ge", "space_group": "Pnma", "share_of_atoms": 0.25, "formation_energy_eV_per_atom": -0.64, "structure_is_from": "the Materials Project"}, {"formula": "Ba", "share_of_atoms": 0.083}], "energy_above_that_mixture_meV_per_atom": 70}, "structure": {"cell": {"a": 10.776, "b": 15.216, "c": 7.972, "beta": 123.26}, "sites": [["Ba", "8f", 0.1134, 0.1708, 0.0835], ["Ba", "8f", 0.212, 0.4399, 0.2851], ["Ge", "4e", 0, 0.999, 0.25], ["Bi", "4e", 0, 0.6356, 0.25]], "relaxed_in": "r²SCAN", "before_relaxation": {"source": "a calculated one from the Alexandria database", "space_group": "C2/c", "cell": {"a": 10.829, "b": 15.372, "c": 7.898, "beta": 122.6}, "sites": [["Ba", "8f", 0.1146, 0.1714, 0.0838], ["Ba", "8f", 0.2104, 0.4388, 0.2873], ["Ge", "4e", 0, 0.9988, 0.25], ["Bi", "4e", 0, 0.6353, 0.25]]}}, "notes_on_the_results": {"notes": ["DFT often gives a metal weak moments that the real one lacks, so this one's may not be real."]}, "run_times": {"relaxation_and_ground_state": ["The learned potential PET-MAD, first guess at the structure, which DFT may not use (12 atoms): 11 s on 4 vCPUs (AMD EPYC).", "r²SCAN single point (12 atoms, 3×3×3 k-mesh, spin-polarised): 29 s on 4 vCPUs (AMD EPYC).", "r²SCAN single point, 9 runs (12 atoms, 90 k-points, light settings): from 9 s to 69 s (spin-polarised) on 16 vCPUs (AMD EPYC), summing to 4.9 min.", "r²SCAN relaxation, 4 runs (12 atoms): from 25 s (168 k-points, 3 steps) to 47 s (168 k-points, spin-polarised, 4 steps) on 16 vCPUs (AMD EPYC), summing to 2.4 min.", "r²SCAN single point with band energies (12 atoms, 168 k-points, bands at 125 k-points, spin-polarised): 68 s on 16 vCPUs (AMD EPYC).", "r²SCAN single point with density of states (12 atoms, 45 k-points, 360-point k-mesh for the density of states, spin-polarised): 27 s on 16 vCPUs (AMD EPYC).", "r²SCAN+SOC single point with density of states (12 atoms, 45 k-points, 360-point k-mesh for the density of states): 2.5 min on 16 vCPUs (AMD EPYC).", "Together these used 3.1 vCPU-hours."]}}